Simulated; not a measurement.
{"formula": "HfTi3Bi2As2", "space_group": "P3m1", "property": "plasma frequency and Fermi velocity", "method": {"name": "r²SCAN", "program": "The DFT code and BoltzTraP2 26.3.1", "known_error": "In our tests on 28 metals, its plasma frequencies missed the measured ones by 13% in the median and were mostly too high, most of all in the magnets Fe and FeSn, at 1.7 and 2.6 times the measured."}, "notes": ["BoltzTraP2 interpolated the bands from 2888 irreducible k-points. The sums over the Fermi surface are at 300 K, without spin–orbit coupling. The plasma frequency is Drude's, unscreened. All electrons are taken to have one mean free path λ, which isn't calculated. Correlations that make electrons heavier are left out."], "values": {"plasma_frequency_eV": 2.05, "rms_fermi_velocity_1e5_m_per_s": 3.01, "resistivity_times_mean_free_path_1e-16_ohm_m2": 38.7, "lowest_plasma_frequency_eV": 1.85, "highest_plasma_frequency_eV": 2.14, "resistivity_times_mean_free_path_along_best_axis_1e-16_ohm_m2": 34.7, "resistivity_times_mean_free_path_along_worst_axis_1e-16_ohm_m2": 50.6}, "structure": {"cell": {"a": 3.824, "c": 12.978}, "sites": [["Hf", "1a", 0, 0, 0], ["Ti", "1a", 0, 0, 0.3005], ["Ti", "1b", "1/3", "2/3", 0.4983], ["Ti", "1b", "1/3", "2/3", 0.7901], ["Bi", "1a", 0, 0, 0.6442], ["Bi", "1b", "1/3", "2/3", 0.1562], ["As", "1c", "2/3", "1/3", 0.3994], ["As", "1c", "2/3", "1/3", 0.888]], "relaxed_in": "r²SCAN", "starting_structure": "a calculated one from the Open Quantum Materials Database"}, "ground_state": {"method": "r²SCAN", "program": "dft", "energy_above_hull_meV_per_atom": 36, "magnetic_order": "none"}, "notes_on_the_results": {"notes": ["The plasma frequency is 2.14 eV in the ab plane and 1.85 along c, with a root mean square of 2.05. On their own k-mesh, these sums have 0.36 states per eV and atom at the Fermi level.", "The resistivity times λ is 34.7 × 10⁻¹⁶ Ω m² in the ab plane and 50.6 along c, with a harmonic mean of 38.7."]}, "run_times": {"this_property": ["r²SCAN single point with band energies (8 atoms, 300 k-points, bands at 69 k-points): 28 s on 4 vCPUs (AMD EPYC).", "r²SCAN single point with band energies, 9 runs (8 atoms, 300 k-points): from 17 s (bands at 147 k-points) to 45 s (bands at 1,444 k-points) on 16 vCPUs (AMD EPYC), summing to 4.4 min.", "BoltzTraP2, band interpolation and Boltzmann transport, 5 runs (8 atoms, 9 bands): from 3 s (69 irreducible k-points) to 48 s (2,888 irreducible k-points) on 4 vCPUs (Intel Xeon), summing to 66 s.", "Together these used 77 vCPU-minutes."]}}